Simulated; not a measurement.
{"formula": "K3SbS4", "space_group": "I-43m", "property": "large polarons", "method": {"name": "r²SCAN+rVV10, by Fröhlich's model and Feynman's solution of it, from the band masses, the Born charges and the vibrations at Γ, with the response to a field in r²SCAN", "program": "dft", "known_error": "In our tests on six simple semiconductors and halides, the electrons' coupling lay within 20% of the value that follows from measurements in five (listed by Devreese, arXiv:cond-mat/0004497) and was half of it in CuCl (whose measured phonon we took from memory), and holes, edges of d or f bands and compounds of Pb, Bi or Po weren't tested."}, "notes": ["Spin–orbit coupling is left out. Where an edge is made of the levels of Sb, other than s levels, it can change that carrier's mass severalfold, and the other values change with the mass.", "Masses are in electron masses, at the polar phonons' energy from each band edge, and α is the Fröhlich coupling. The model leaves out short-range forces, which can trap a carrier whatever its α.", "The remaining notes are on the crystal's structure and ground state.", "A real form can lie above another if it is made at high pressure or temperature. DFT can also misrank two forms, as r²SCAN puts rutile above anatase, and hcp Co above bcc.", "The gap in r²SCAN+rVV10 is typically 20 to 30% too narrow, by our tests."], "caution": "Some of these results are doubtful; see the notes after them.", "values": {"electron_frohlich_coupling": null, "electron_polaron_binding_meV": null, "electron_polaron_mass_m_e": null, "hole_frohlich_coupling": 4.17, "hole_polaron_binding_meV": 103, "hole_polaron_mass_m_e": 5.0, "mean_longitudinal_polar_phonon_meV": 23}, "structure": {"cell": {"a": 7.654}, "sites": [["K", "6b", 0, 0.5, 0.5], ["Sb", "2a", 0, 0, 0], ["S", "8c", 0.1779, 0.1779, 0.1779]], "relaxed_in": "r²SCAN+rVV10", "starting_structure": "a calculated one from the Materials Project"}, "ground_state": {"method": "r²SCAN+rVV10", "program": "dft", "energy_above_hull_meV_per_atom": 6, "magnetic_order": "none"}, "notes_on_the_results": {"notes": ["ε∞ is 3.80 and ε₀ is 7.35, and 1/ε∞ − 1/ε₀, as a mean over directions, is 0.127. The longitudinal polar modes that screen most lie between 10 and 47 meV. One mean stands for them only roughly.", "Electrons, at Γ: the conductivity mass is 0.61, and α uses ⟨√m⟩² = 0.61. Summed over the polar modes, α is 2.52, and with a mean phonon of 23 meV the length √(ħ/2mω) is 16.4 Å. The polaron is bound by 60.5 meV, and its mass is 1.0. None of these numbers for the electrons counts as a value, since in r²SCAN+rVV10 another valley at H, or a flat stretch of the band, lies within 0.05 eV of their edge, and the model leaves that out.", "Holes, at H: the conductivity mass is 1.8, and α uses ⟨√m⟩² = 1.7, over 3 bands. Summed over the polar modes, α is 4.17, and with a mean phonon of 23 meV the length √(ħ/2mω) is 9.9 Å. The polaron is bound by 103 meV, and its mass is 5.0. The bands' mixing, which is left out, would make the polaron heavier.", "The stiffness against its softest strain is too small, or too uncertain, to tell whether the structure is mechanically stable.", "The remaining notes are on the crystal's structure and ground state.", "The crystal lies 6 meV per atom above another structure of this formula, a measured one (COD 8103946) in space group Cmc2_1."]}, "run_times": {"this_property": ["r²SCAN+rVV10 finite-difference Γ-point phonons with their ground state (8 atoms, 4×4×4 k-mesh): 29 s on 4 vCPUs (AMD EPYC 9R45).", "r²SCAN DFPT permittivity and Born charges with their ground state (8 atoms, 4×4×4 k-mesh, further k-points of its own for the field's response): 12 s on 4 vCPUs (Intel Xeon 6975P-C).", "r²SCAN+rVV10 single point with band energies, 5 runs (8 atoms, 4×4×4 k-mesh): from 8 s (bands at 13 k-points) to 27 s (bands at 49 k-points) on 4 vCPUs, summing to 86 s.", "Together these used 8.5 vCPU-minutes."]}}